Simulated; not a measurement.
{"formula": "C20S2F14", "space_group": "C2/m", "property": "effective masses", "method": {"name": "r²SCAN+rVV10 without spin–orbit coupling or phonons, as the bare bands' conductivity masses, averaged over each edge's carriers at 300 K", "program": "The DFT code and BoltzTraP2 26.3.1"}, "notes": ["A carrier's mass is the harmonic mean over directions.", "The distance to the next band is the least at one k-point, among the states within 0.1 eV of the edge.", "A density-of-states mass gives the effective density of states at 300 K, and can lie under the conductivity mass where a band isn't parabolic.", "Values are capped at 50 mₑ. A heavier mass is only rough, and the interpolation's noise can make it far too light.", "Coordinates of k are in the reciprocal axes of the conventional cell.", "The remaining notes are on the crystal's structure and ground state.", "In a crystal of molecules, the gap in r²SCAN+rVV10 was typically 35 to 45% narrower than by G₀W₀ in our tests."], "caution": "Some of these results are doubtful; see the notes after them.", "structure": {"cell": {"a": 7.717, "b": 6.298, "c": 17.525, "beta": 97.94}, "sites": [["C", "4i", 0.0123, 0, 0.1637], ["C", "4i", 0.0128, 0, 0.9195], ["C", "4i", 0.0467, 0, 0.7047], ["C", "4i", 0.106, 0, 0.7828], ["C", "4i", 0.1314, 0, 0.3247], ["C", "4i", 0.1503, 0, 0.0517], ["C", "4i", 0.1625, 0, 0.9738], ["C", "4i", 0.1811, 0, 0.4111], ["C", "4i", 0.1917, 0, 0.1933], ["C", "4i", 0.2494, 0, 0.2719], ["S", "4i", 0.33, 0, 0.1231], ["F", "4i", 0.1656, 0, 0.6564], ["F", "4i", 0.2789, 0, 0.8045], ["F", "4i", 0.3231, 0, 0.9528], ["F", "4i", 0.3535, 0, 0.4323], ["F", "4i", 0.4223, 0, 0.2941], ["F", "8j", 0.1148, 0.172, 0.4418]], "relaxed_in": "r²SCAN+rVV10", "starting_structure": "a measured one from the Crystallography Open Database"}, "values": {"electron_mass_mₑ": 2.1, "electron_masses_by_direction_mₑ": {"along a": 0.95, "along b": 2.7, "normal to the ab plane": "over 50"}, "electron_density_of_states_mass_mₑ": 2.2, "effective_density_of_conduction_states_at_300_K_per_cm3": 8.1e+19, "conduction_bottom_at": "zone-boundary point k = (1, 0, 0)", "distance_to_the_next_conduction_band_eV": 1.29, "hole_mass_mₑ": 7.4, "hole_masses_by_direction_mₑ": {"along a": 4.6, "along b": 5.2, "normal to the ab plane": "over 50"}, "hole_density_of_states_mass_mₑ": 5.3, "effective_density_of_valence_states_at_300_K_per_cm3": 3.1e+20, "valence_top_at": "zone-boundary point k = (0, 0, 0.5)", "distance_to_the_next_valence_band_eV": 0.51}, "ground_state": {"method": "r²SCAN+rVV10", "program": "dft", "energy_above_hull_meV_per_atom": 222, "magnetic_order": "none"}, "notes_on_the_results": {"notes": ["Electrons, whose edge lies at the zone-boundary point k = (1, 0, 0): 0.95 mₑ along a, 2.67 along b and 64 normal to the ab plane, with a harmonic mean of 2.08. Their density-of-states mass, with all bands and valleys, is 2.19 mₑ. At the edge's own wavevector, the next band lies 1.35 eV higher. Among the states within 0.1 eV of the edge, that vertical distance falls to about 1.29 eV.", "Holes, whose edge lies at the zone-boundary point k = (0, 0, 0.5): 4.60 mₑ along a, 5.25 along b and 69000 normal to the ab plane, with a harmonic mean of 7.36. Their density-of-states mass, with all bands and valleys, is 5.33 mₑ. At the edge's own wavevector, the next band lies 0.77 eV lower. Among the states within 0.1 eV of the edge, that vertical distance falls to about 0.51 eV."], "on_the_method": {"known_error": "We have no test on crystals of molecules or on bands as narrow as its holes', whose masses depend strongly on the functional, and whose real carriers often hop as small polarons."}}, "run_times": {"this_property": ["r²SCAN+rVV10 single point with band energies, 5 runs (36 atoms, 24 k-points): from 9 s (bands at 43 k-points) to 50 s (bands at 320 k-points) on 16 vCPUs, summing to 2.5 min.", "BoltzTraP2, band interpolation and Boltzmann transport (36 atoms, 2 bands, 309 irreducible k-points): 4 s on 4 vCPUs (AMD EPYC).", "Together these used 41 vCPU-minutes."]}}